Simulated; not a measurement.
{"formula": "LaAuO2", "space_group": "P6_3/mmc", "property": "spin–orbit splittings at the band edges", "method": {"name": "r²SCAN with spin–orbit coupling", "program": "dft", "known_error": "In our tests on 11 semiconductors with no atom heavier than tellurium, r²SCAN's split-off energies were typically 5% under the measured ones (in Carrier and Wei, arXiv:cond-mat/0403409), while its gaps are usually too narrow, and its spin splittings have had only one test against measurement (Sakano et al., arXiv:1205.3005)."}, "notes": ["The bands, and so the gap, were made self-consistent with spin–orbit coupling, with no atom moved.", "The crystal has an inversion, which with time reversal keeps every level twofold, so no band's spins are split.", "The remaining notes are on the crystal's structure and ground state.", "In our tests on compounds of Rh, Ir, Pd, Pt or Au with oxygen or a halogen, the gap in r²SCAN was typically 30 to 50% narrower than HSE06's, which may itself be too wide.", "With spin–orbit coupling a gap in r²SCAN is usually too narrow, so it needn't be nearer the real one than the gap without."], "values": {"r²SCAN_gap_without_the_coupling_eV": 2.88, "r²SCAN_gap_with_the_coupling_eV": 2.6, "valence_top_at": "Γ", "conduction_bottom_at": "M", "valence_spin_splitting_meV": 0, "valence_spin_splitting_coefficient_α_eV_Å": 0, "conduction_spin_splitting_meV": 0, "conduction_spin_splitting_coefficient_α_eV_Å": 0}, "structure": {"cell": {"a": 3.882, "c": 11.889}, "sites": [["La", "2a", 0, 0, 0], ["Au", "2c", "1/3", "2/3", 0.25], ["O", "4f", "1/3", "2/3", 0.0817]], "relaxed_in": "r²SCAN", "starting_structure": "a calculated one from the Materials Project"}, "ground_state": {"method": "r²SCAN", "program": "dft", "energy_above_hull_meV_per_atom": 62, "magnetic_order": "none"}, "notes_on_the_results": {"notes": ["Without the coupling, neither edge is a threefold level that lies clear of the other bands, so no split-off energy is given."]}, "run_times": {"this_property": ["r²SCAN+SOC single point with band energies (8 atoms, 72 k-points, with a search for the band edges over many further k-points): 6 s on 16 vCPUs (AMD EPYC)."]}}